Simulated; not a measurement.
{"formula": "Ir2CuZn3", "space_group": "Cmmm", "property": "plasma frequency and Fermi velocity", "method": {"name": "r²SCAN", "program": "The DFT code and BoltzTraP2 26.3.1", "known_error": "In our tests on 28 metals, its plasma frequencies missed the measured ones by 13% in the median and were mostly too high, most of all in the magnets Fe and FeSn, at 1.7 and 2.6 times the measured."}, "notes": ["BoltzTraP2 interpolated the bands from 412 irreducible k-points. The sums over the Fermi surface are at 300 K, without spin–orbit coupling. The plasma frequency is Drude's, unscreened. All electrons are taken to have one mean free path λ, which isn't calculated. Correlations that make electrons heavier are left out."], "values": {"plasma_frequency_eV": 4.94, "rms_fermi_velocity_1e5_m_per_s": 9.12, "resistivity_times_mean_free_path_1e-16_ohm_m2": 19.2, "lowest_plasma_frequency_eV": 4.45, "highest_plasma_frequency_eV": 5.46, "resistivity_times_mean_free_path_along_best_axis_1e-16_ohm_m2": 16.2, "resistivity_times_mean_free_path_along_worst_axis_1e-16_ohm_m2": 22.8}, "structure": {"cell": {"a": 4.124, "b": 12.438, "c": 3.1}, "sites": [["Ir", "4i", 0, 0.3398, 0], ["Cu", "2a", 0, 0, 0], ["Zn", "2c", 0.5, 0, 0.5], ["Zn", "4j", 0, 0.1682, 0.5]], "relaxed_in": "r²SCAN", "starting_structure": "a calculated one from the Alexandria database"}, "ground_state": {"method": "r²SCAN", "program": "dft", "energy_above_hull_meV_per_atom": 12, "magnetic_order": "none"}, "notes_on_the_results": {"notes": ["The plasma frequency is 5.46 eV along a, 4.87 along b and 4.45 along c, with a root mean square of 4.94. On their own k-mesh, these sums have 0.15 states per eV and atom at the Fermi level.", "The resistivity times λ is 16.2 × 10⁻¹⁶ Ω m² along a, 19.6 along b and 22.8 along c, with a harmonic mean of 19.2."]}, "run_times": {"this_property": ["r²SCAN single point with band energies, 2 runs (6 atoms, 560 k-points): 22 s (bands at 170 k-points) and 22 s (bands at 320 k-points) on 4 vCPUs (AMD EPYC).", "r²SCAN single point with band energies (6 atoms, 560 k-points, bands at 412 k-points): 8 s on 16 vCPUs (AMD EPYC).", "BoltzTraP2, band interpolation and Boltzmann transport, 2 runs (6 atoms, 4 bands): 8 s (170 irreducible k-points) and 8 s (412 irreducible k-points) on 4 vCPUs (AMD EPYC).", "Together these used 6.1 vCPU-minutes."]}}